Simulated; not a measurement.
{"formula": "ThRu4P12", "space_group": "Im-3", "property": "orbital make-up of the electronic states", "method": {"name": "r²SCAN, with Löwdin's projections of the states", "program": "our DFT code", "known_error": "In our tests on 61 crystals, our DFT code and VASP agreed within 0.05 eV on a centre and 1 point on a share nine times in ten, but another choice of orbitals often changes a share by 10 to 60% of itself, and typically moves a centre by 0.1 eV, or by 0.3 for an early metal's d and 0.7 for a metal's p."}, "notes": ["Our DFT code projects the states on free atoms' orbitals, made orthogonal by Löwdin's method, and our own script averages over energy, so counts and shares are approximate.", "A shell's centre is the mean energy of the middle 80% of its filled states, over all its element's atoms, and its marks are the means around their 10% and 90% points. Its count includes its share of the bonds, so a formally empty shell has one too.", "Energies are from the valence-band top, and states are counted down to −12 eV, or −17 for Th 6d and P 3p. A shell may have gaps between its marks, so its centre is a mean and needn't be a level. Weight in a distant band can pull a mark far out, and the centre too.", "The shares of the highest filled and the lowest empty state are means over any states that are degenerate with them. Those within 0.3 eV can differ, since a flatter band nearby can outweigh that state.", "In reality the 5f states of Th are much changed by spin–orbit coupling and by correlation, which are left out, so their figures are only a rough guide.", "The rest of the states lies in shells that aren't named, such as most elements' outer s, or in no orbital, as between the atoms. Most metals' empty p shells aren't projected on, so their neighbours' counts and shares take in part of that weight.", "The d shell of Th is wide enough to take in part of the neighbours' states, so its weight in the filled states can be too high.", "The f shell of Th is empty in the free atom, so its count is mixed in from other states, and its weight in the filled states depends much on the projection.", "r²SCAN puts the empty f levels of Th too low, so their share of the lowest empty states can be too high.", "These states are calculated without spin–orbit coupling, which would split Th 5f and Th 6d."], "caution": "The crystal's structure or ground state is in some doubt; see the notes after the results.", "structure": {"cell": {"a": 8.074}, "sites": [["Th", "2a", 0, 0, 0], ["Ru", "8c", 0.25, 0.25, 0.25], ["P", "24g", 0, 0.144, 0.3557]], "relaxed_in": "r²SCAN", "starting_structure": "a calculated one from the Materials Project"}, "values": {"filled_shells": {"Th 6d": {"electrons_per_atom": 2.5, "centre_eV": -5.28, "lower_mark_eV": null, "upper_mark_eV": -1.9}, "Th 5f": {"electrons_per_atom": 0.8, "centre_eV": -2.6, "lower_mark_eV": -6.5, "upper_mark_eV": -1.0}, "Ru 4d": {"electrons_per_atom": 7.3, "centre_eV": -3.37, "lower_mark_eV": -6.6, "upper_mark_eV": -1.7}, "P 3p": {"electrons_per_atom": 3.3, "centre_eV": -4.73, "lower_mark_eV": -9.4, "upper_mark_eV": -1.8}}, "shares_within_0.3_eV_of_the_valence_band_top_percent": {"P 3p": 59, "Th 5f": 26, "Ru 4d": 4, "Th 6d": 1, "the rest": 9}, "shares_within_0.3_eV_of_the_conduction_band_bottom_percent": {"P 3p": 35, "Th 6d": 30, "Ru 4d": 17, "Th 5f": 3, "the rest": 15}, "shares_of_the_highest_filled_state_percent": {"P 3p": 60, "Th 5f": 33, "the rest": 8}, "shares_of_the_lowest_empty_state_percent": {"Th 6d": 35, "P 3p": 34, "Ru 4d": 15, "the rest": 15}}, "ground_state": {"method": "r²SCAN", "program": "our DFT code", "energy_above_hull_meV_per_atom": 0, "magnetic_order": "none"}, "notes_on_the_results": {"notes": ["Part of Th 6d lies far down, among the s bands, which pull its lower mark down to −11.9 eV, so that isn't given as a value.", "The remaining notes are on the crystal's structure and ground state.", "In r²SCAN, a gap as narrow as this crystal's is often half the real one, or less."]}, "run_times": {"this_property": ["Our DFT code, r²SCAN single point with density of states (17 atoms, 5×5×5 k-mesh, 10×10×10 k-mesh for the density of states): 14 s on 16 vCPUs (AMD EPYC)."]}}